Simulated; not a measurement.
{"formula": "Ca2Rh3P3", "space_group": "Pmmn", "property": "optical response and colour of a metal", "method": {"name": "r²SCAN", "program": "dft", "known_error": "In our tests on 21 metals, its reflectance near 633 nm missed the measured one by 4 percentage points in the median, but by 19 to 28 in copper, TiN and AuAl₂, and in an earlier test by 38 in VN."}, "notes": ["The spectrum is that of independent particles, without local fields or spin–orbit coupling. The free electrons' damping isn't calculated, but taken as 0.1 eV. The transitions between bands are smeared by 0.1 eV, and their lifetimes, which would smooth peaks and dips, are left out.", "A reflectance is a flat surface's at normal incidence, and the colour is that of its mirror reflection in daylight. They and ε are means over polarisations. The film is free-standing and has that mean ε, and the sunlight is AM1.5G. The sphere is far smaller than the wavelength, and a value for a range is a mean over photon energy.", "The lowest plasmon is taken as the first energy at which ε₁ rises through zero with an ε₂ under 2, or under 5 if that zero is sharp. The strongest peak of energy loss can lie far higher. Over 8 eV ε₁ often grazes zero, so the plasmon can be many eV wide, and another zero could have counted. Its energy hasn't been tested against measurement."], "values": {"unscreened_plasma_energy_of_free_electrons_eV": 2.96, "least_unscreened_plasma_energy_over_polarisations_eV": 2.71, "polarisation_of_plasmon_and_onset": "along c", "lowest_plasmon_eV": 16.68, "interband_onset_eV": null, "reflectance_percent": {"450 nm": 45, "550 nm": 51, "633 nm": 52, "650 nm": 52}, "permittivity_at_633_nm": {"ε1": 1.0, "ε2": 17}, "interband_ε2": {"0.5 eV": 51, "0.75 eV": 32, "1 eV": 26, "1.25 eV": 23, "1.5 eV": 21, "2 eV": 17, "3 eV": 9.7, "5 eV": 5.7}, "colour_CIELAB": {"L*": 77, "a*": 0, "b*": 6, "C*": 6}, "sunlight_absorbed_by_an_opaque_piece_percent": 48, "daylight_through_a_10_nm_film_percent": 30, "width_of_hyperbolic_range_eV": 0.0, "absorption_of_a_small_sphere_in_water_um2_per_um3": {"400 to 700 nm": 18, "700 to 1350 nm": 5.5}, "mean_interband_ε2_from_800_to_2500_nm": 29}, "structure": {"origin_choice": 2, "cell": {"a": 4.013, "b": 4.004, "c": 16.66}, "sites": [["Ca", "2a", 0.25, 0.25, 0.1525], ["Ca", "2b", 0.25, 0.75, 0.3507], ["Rh", "2a", 0.25, 0.25, 0.5042], ["Rh", "2a", 0.25, 0.25, 0.7849], ["Rh", "2b", 0.25, 0.75, 0.0044], ["P", "2a", 0.25, 0.25, 0.9207], ["P", "2b", 0.25, 0.75, 0.5783], ["P", "2b", 0.25, 0.75, 0.7135]], "relaxed_in": "r²SCAN", "starting_structure": "a calculated one from the Open Quantum Materials Database"}, "ground_state": {"method": "r²SCAN", "program": "dft", "energy_above_hull_meV_per_atom": 10, "magnetic_order": "none"}, "notes_on_the_results": {"notes": ["The free electrons' plasma energy is 2.96 eV (2.8 along a, 2.7 along b and 3.4 along c). The plasmon is given for light polarised along c, where the crystal conducts best. That polarisation's ε₁ first rises through zero at 4.13 eV, but with an ε₂ of 4.5 that is too damped to count as a plasmon. With such a loss a zero counts only if its width is under a fifth of its energy, and this one's width is 2.37 eV. The lowest zero that is sharp, or has little loss, is the plasmon at 16.68 eV.", "For light polarised along c, the ε₂ of the transitions between bands is already over 1 at 0.3 eV, the lowest energy that is looked at, so no onset is given. A clear window, in which it stays under 1 just above the plasmon, is looked for only where the plasmon lies under 5 eV.", "At 633 nm, by axis, ε is 10 + 15i along a, 3.2 + 17i along b and −11 + 19i along c. Depending on the polarisation, it reflects 44% along a, 48% along b and 66% along c, a contrast of 22 points.", "The absorption of a small sphere of it in water has no strong, clear peak between 0.5 and 5 eV, but rises to 53 μm² per μm³ by 5 eV. The sphere's plasmon needs ε₁ near −3.5 and a small ε₂.", "From 0.65 eV to 4.12 eV, ε₁ is negative for one polarisation and positive for another, and that is the widest of several such stretches. But to count as hyperbolic it has to be larger in size than ε₂ in both, and no such range is 0.05 eV wide. Within that stretch it comes nearest at 2.02 eV, where ε is 9.4 + 16i along a, 2.3 + 16i along b and −10 + 18i along c."]}, "run_times": {"this_property": ["r²SCAN single point with independent-particle optics (16 atoms, 224 k-points, 112-point k-mesh for the optics, 218 bands, k·p interpolation between the k-points): 3.8 min on 4 vCPUs (AMD EPYC)."]}}